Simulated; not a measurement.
{"formula": "Ta5NbIr2", "space_group": "P-4m2", "property": "Bader charges", "method": {"name": "r²SCAN, with Bader's analysis of the density", "program": "our DFT code", "known_error": "In our tests on over 100 crystals, our DFT code's and VASP's mean charges of an element differed by 0.01 e in the median, and by about 0.3 e at most, in perchlorates, where our DFT code's match a calculation with all the electrons."}, "notes": ["A Bader charge is not an oxidation state: in a salt it's usually smaller, and in an alloy it also counts how the atoms share the space.", "Our own script averages the atoms' charges, and gives any maximum of the density on a bond between two like atoms of a non-metal or metalloid to those atoms.", "Electrons between the atoms, as in an electride, count as an atom's unless the density has a maximum there.", "The values leave out spin–orbit coupling."], "values": {"mean_charges_e": {"Ta": 0.77, "Nb": 0.8, "Ir": -2.33}, "mean_basin_volumes_Å3": {"Ta": 15.0, "Nb": 14.3, "Ir": 23.3}}, "structure": {"cell": {"a": 5.149, "c": 5.126}, "sites": [["Ta", "1a", 0, 0, 0], ["Ta", "4k", 0.2503, 0.5, 0.2497], ["Nb", "1d", 0, 0, 0.5], ["Ir", "2g", 0, 0.5, 0.7516]], "relaxed_in": "r²SCAN", "starting_structure": "a calculated one from the Open Quantum Materials Database"}, "ground_state": {"method": "r²SCAN", "program": "our DFT code", "energy_above_hull_meV_per_atom": 0, "magnetic_order": "none"}, "run_times": {"this_property": ["Our DFT code, r²SCAN single point with Bader charges (8 atoms, 640 k-points): 36 s on 4 vCPUs (AMD EPYC)."]}}